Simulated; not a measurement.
{"formula": "Y0.5Sc0.5Ni4As2", "space_group": "P4_2/mnm", "property": "random alloy", "of": {"alloy": "Y1-xScxNi4As2", "x": 0.5}, "method": {"name": "r²SCAN on a special quasirandom cell of 112 atoms, at 0 K and without the entropy of mixing", "program": "The DFT code, and icet 4.0 for the arrangement", "known_error": "We have no test on such alloys, and in our tests on eight alloys of two metals, the mixing energy missed the measured or fitted one by 17 meV per atom on average, and by 48 in Cu–Au."}, "notes": ["In our tests two codes' mixing energies differed by up to 1.3 meV per atom, which here would be 0.04 eV in the interaction parameter.", "Neither end member was found to have moments, and the cell was calculated without spin.", "The distances are means over each shared site's 18 nearest atoms."], "values": {"mixing_energy_meV_per_atom": 0.7, "interaction_parameter_eV_per_shared_site": 0.019, "formation_energy_eV_per_atom": -0.627, "density_g_per_cm3": 7.93, "volume_Å3_per_atom": 13.51, "volume_above_vegards_law_percent": 0.0, "mean_nearest_neighbour_distances_Å": {"Y–Ni": 3.15, "Y–As": 2.9, "Sc–Ni": 3.14, "Sc–As": 2.84}}, "structure": {"cell": {"a": 7.128, "c": 3.722}, "sites": [[{"Y": 0.5, "Sc": 0.5}, "2a", 0, 0, 0], ["Ni", "8i", 0.1544, 0.5882, 0], ["As", "4f", 0.2817, 0.2817, 0]], "relaxed_in": "r²SCAN", "starting_structure": "one between the relaxed YNi4As2 and ScNi4As2, both begun in the structure of YNi4As2, which is a calculated one from the Materials Project"}, "ground_state": {"method": "r²SCAN", "program": "dft", "energy_above_hull_meV_per_atom": 5}, "notes_on_the_results": {"notes": ["Among measured and predicted phases the hull is of ScNi4As2 (P4_2/mnm), Y6Ni20As13 (P-6), Ni and YAs (Fm-3m), and lies 4 meV per atom below the end members in this structure, from which the mixing energy is taken.", "The mixing energy takes the end members on the cell's own k-points, and would be 0.9 meV per atom with them on their usual meshes. In our tests on small cells of metals, the k-points left errors of up to 4 meV per atom in the mixing energy.", "The structure is the supercell's average, in YNi4As2's symmetry, and the atoms lie up to 0.09 Å from its sites. A learned potential took the relaxation's first steps, and DFT finished it.", "The formation energy is relative to hcp Y (ferromagnetic in r²SCAN, unlike the real metal; the moments lower that metal by about 40 meV per Y atom), hcp Sc (ferromagnetic in r²SCAN, unlike the real metal; the moments lower that metal by about 40 meV per Sc atom), ferromagnetic fcc Ni and black As (not its usual form)."]}, "run_times": {"this_property": ["r²SCAN single point, 12 runs (14 atoms): from 11 s (48 k-points, spin-polarised) to 39 s (160 k-points, spin-polarised, light settings) on 4 vCPUs (AMD EPYC), summing to 4.4 min.", "r²SCAN single point (28 atoms, 96 k-points, spin-polarised, light settings): 32 s on 16 vCPUs (AMD EPYC).", "r²SCAN relaxation (14 atoms, 192 k-points, 5 steps): 11 s on 16 vCPUs (AMD EPYC).", "r²SCAN single point with band energies (14 atoms, 224 k-points, bands at 138 k-points): 13 s on 16 vCPUs (AMD EPYC).", "The learned potential PET-OMat, first guess at the structure, which DFT may not use (14 atoms): 9 s on 4 vCPUs (Intel Xeon).", "r²SCAN single point, 14 runs (14 atoms): from 12 s (180 k-points, light settings) to 1.9 min (576 k-points) on 4 vCPUs (AMD EPYC), summing to 9.2 min.", "r²SCAN single point, 2 runs: 24 s (28 atoms, 96 k-points, spin-polarised, light settings) and 10 min (112 atoms, 72 k-points) on 16 vCPUs (AMD EPYC).", "r²SCAN relaxation, 2 runs: 10 s (14 atoms, 192 k-points, 6 steps) and 9.2 min (112 atoms, 36 k-points, 4 steps) on 16 vCPUs (AMD EPYC).", "r²SCAN single point with band energies (14 atoms, 224 k-points, bands at 138 k-points): 13 s on 16 vCPUs (AMD EPYC).", "The learned potential PET-MAD, relaxations of the shaken end members, with the choice of their supercell, 2 runs (112 atoms): 31 to 37 s each on 4 vCPUs (Intel Xeon).", "HSE06 single point with band energies, 2 runs (14 atoms, 108 k-points, bands at 10 k-points): 52 to 60 s each on 16 vCPUs (AMD EPYC).", "icet and the learned potential PET-MAD, search for a special quasirandom structure, and its relaxation to start DFT from (112 atoms): 26 s on 4 vCPUs (Intel Xeon).", "Together these used 7.2 vCPU-hours.", "Its runs, timed or not, include those on its pure end members."]}}